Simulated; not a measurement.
{"formula": "C19H15N3O3", "space_group": "P-1", "property": "orbital make-up of the electronic states", "method": {"name": "r²SCAN+rVV10, with Löwdin's projections of the states", "program": "our DFT code", "known_error": "In our tests on 61 crystals, our DFT code and VASP agreed within 0.05 eV on a centre and 1 point on a share nine times in ten, but another choice of orbitals often changes a share by 10 to 60% of itself, and typically moves a centre by 0.1 eV, or by 0.3 for an early metal's d and 0.7 for a metal's p."}, "notes": ["Our DFT code projects the states on free atoms' orbitals, made orthogonal by Löwdin's method, and our own script averages over energy, so counts and shares are approximate.", "A shell's centre is the mean energy of the middle 80% of its filled states, over all its element's atoms, and its marks are the means around their 10% and 90% points. Its count includes its share of the bonds, so a formally empty shell has one too.", "What a shell has below the lowest energy that is counted, as in the 2s bands of N, O and F, is left out, so its count can be short.", "Energies are from the valence-band top, and states are counted down to −12 eV. A shell may have gaps between its marks, so its centre is a mean and needn't be a level. Weight in a distant band can pull a mark far out, and the centre too.", "The shares of the highest filled and the lowest empty state are means over any states that are degenerate with them. Those within 0.3 eV can differ, since a flatter band nearby can outweigh that state.", "The rest of the states lies in shells that aren't named, such as most elements' outer s, or in no orbital, as between the atoms.", "The remaining notes are on the crystal's structure and ground state.", "In a crystal of molecules, the gap in r²SCAN+rVV10 was typically 35 to 45% narrower than by G₀W₀ in our tests."], "values": {"filled_shells": {"C 2p": {"electrons_per_atom": 2.8, "centre_eV": -4.34, "lower_mark_eV": -9.1, "upper_mark_eV": -0.5}, "H 1s": {"electrons_per_atom": 0.7, "centre_eV": -5.4, "lower_mark_eV": -9.5, "upper_mark_eV": -2.4}, "O 2p": {"electrons_per_atom": 4.5, "centre_eV": -2.98, "lower_mark_eV": -7.8, "upper_mark_eV": -0.6}, "N 2p": {"electrons_per_atom": 3.2, "centre_eV": -4.84, "lower_mark_eV": -8.6, "upper_mark_eV": -1.1}}, "shares_within_0.3_eV_of_the_valence_band_top_percent": {"C 2p": 84, "O 2p": 11, "N 2p": 3, "H 1s": 1, "the rest": 1}, "shares_within_0.3_eV_of_the_conduction_band_bottom_percent": {"C 2p": 38, "O 2p": 36, "N 2p": 21, "H 1s": 2, "the rest": 3}, "shares_of_the_highest_filled_state_percent": {"C 2p": 88, "O 2p": 8, "N 2p": 2, "H 1s": 1, "the rest": 1}, "shares_of_the_lowest_empty_state_percent": {"C 2p": 37, "O 2p": 36, "N 2p": 21, "H 1s": 3, "the rest": 3}}, "structure": {"cell": {"a": 7.016, "b": 7.405, "c": 15.069, "alpha": 102.03, "beta": 95.19, "gamma": 100.51}, "sites": [["C", "2i", -0.013, 0.111, 0.2202], ["C", "2i", 0.0198, 0.1139, 0.1308], ["C", "2i", 0.0888, 0.6623, 0.1154], ["C", "2i", 0.0977, 0.2495, 0.2924], ["C", "2i", 0.1604, 0.2561, 0.1137], ["C", "2i", 0.1872, 0.7377, 0.4811], ["C", "2i", 0.2016, 0.9269, 0.4791], ["C", "2i", 0.2375, 0.3927, 0.2752], ["C", "2i", 0.2707, 0.6906, 0.5582], ["C", "2i", 0.2681, 0.3986, 0.1857], ["C", "2i", 0.2942, 0.068, 0.554], ["C", "2i", 0.2953, 0.7262, 0.1489], ["C", "2i", 0.3281, 0.8583, 0.2447], ["C", "2i", 0.3668, 0.8313, 0.633], ["C", "2i", 0.3763, 0.0218, 0.6323], ["C", "2i", 0.3993, 0.8346, 0.0823], ["C", "2i", 0.4037, 0.5622, 0.1635], ["C", "2i", 0.4401, 0.3277, 0.7592], ["C", "2i", 0.479, 0.1644, 0.7125], ["H", "2i", 0.0667, 0.9941, 0.9255], ["H", "2i", 0.0732, 0.2475, 0.3623], ["H", "2i", 0.1238, 0.9994, 0.767], ["H", "2i", 0.1091, 0.6291, 0.4229], ["H", "2i", 0.1363, 0.964, 0.4192], ["H", "2i", 0.1849, 0.2598, 0.044], ["H", "2i", 0.2579, 0.5436, 0.561], ["H", "2i", 0.2134, 0.8132, 0.2848], ["H", "2i", 0.2507, 0.6352, 0.9688], ["H", "2i", 0.3224, 0.5011, 0.332], ["H", "2i", 0.3041, 0.2147, 0.552], ["H", "2i", 0.3261, 1.003, 0.2412], ["H", "2i", 0.4257, 0.7938, 0.6941], ["H", "2i", 0.4054, 0.8316, 0.948], ["H", "2i", 0.4669, 0.5103, 0.1019], ["O", "2i", 0.1253, 0.3042, 0.6924], ["O", "2i", 0.2806, 0.5696, 0.7822], ["O", "2i", 0.4811, 0.0176, 0.8852], ["N", "2i", 0.0761, 0.3807, 0.9117], ["N", "2i", 0.2714, 0.4045, 0.7428], ["N", "2i", 0.3538, 0.7553, 0.9933]], "relaxed_in": "r²SCAN+rVV10", "starting_structure": "a measured one from the Crystallography Open Database"}, "ground_state": {"method": "r²SCAN+rVV10", "program": "our DFT code", "energy_above_hull_meV_per_atom": 302, "magnetic_order": "none"}, "notes_on_the_results": {"notes": ["The remaining notes are on the crystal's structure and ground state.", "Its volume ends 8% smaller than in the measured structure from which it began. The calculation leaves out thermal and zero-point expansion."]}, "run_times": {"this_property": ["Our DFT code, r²SCAN+rVV10 single point with density of states (80 atoms, 48 k-points, 256-point k-mesh for the density of states): 7.0 min on 16 vCPUs (Intel Xeon)."]}}